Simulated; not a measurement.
{"material": "amorphous SiO₂/largely crystalline HfO₂ with an oxide layer of 50% La and 50% Sc", "family": "dipole layers between amorphous silica and largely crystalline hafnia", "design": {"dopant": "La", "codopant": "Sc", "share": 50}, "added_cations_1e14_per_cm2": {"La": 3.63, "Sc": 3.63}, "method": "Learned potentials made this structure. NEP89 quenched the two films, and PET-MAD relaxed them, and then, with every mass set to 25 u, melted the middle of the stack at 5000 K, held it at 3200 K for 4.5 ps, cooled it to 1400 K in 9 ps and then to 100 K, and relaxed it. r²SCAN at 500 eV (PAW, Γ point, dipole correction) then relaxed it for up to 12 steps, towards 0.12 eV/Å. Atoms tagged 0 stayed where the potentials put them, and those tagged 2 moved as one body. The undoped stacks' and crystalline oxides' values were calculated beforehand in the DFT code, with the same PAW files. A threshold shift is the vacuum step of a blank, which is the same stack with a layer of HfO₂, less this stack's.", "check_against_measurements": "This method missed its check: for six elements, differences between mean shifts were 0.32 V off, where 0.25 was allowed and predicting no change gives 0.44. That supports a large change's direction, and not its size. The other quantities are unchecked. Measured with Sc alone, in other stacks: −0.05 V for a whole film of its oxide, with fixed charge taken out (Adachi et al., ECS Transactions 11(4), 157, 2007).", "limits": "There is no silicon channel, gate metal or fixed charge, and the layer was put at the interface by hand. The potentials have no explicit long-range electrostatics. PET-MAD's energies favour large dipoles more than r²SCAN's do, so it probably exaggerates differences between layers. The slab's free faces can set its gap. The melt's height is fixed by an assumed volume for each oxide, which the added thickness mostly repeats.", "note": "This is one small glass. Its step scatters from glass to glass by 0.6 to 1.2 V, depending on the layer, so only the mean of many is a prediction. A state's shares are as the DFT code divides it among the atoms, and another division would give other shares.", "zero_of_the_shifts": "The blank only adds HfO₂ to HfO₂, which should shift nothing, yet its vacuum step lies 0.26 ± 0.05 V from that of the stack with no layer, for an unknown cause. So the zero of these shifts is unsure by about that much, and those from the blank were mostly more negative than the measured ones.", "threshold_shift_of_all_cells_V": {"mean": -0.437, "standard_error": 0.065, "cells": 128, "mean_from_the_stack_with_no_layer": -0.172}, "r2SCAN": {"vacuum_step_hafnia_less_silica_eV": -1.76, "slab_gap_eV": 4.086, "highest_filled_state_shares": {"O": 0.94, "Si": 0.01, "Hf": 0.02, "La": 0.02, "Sc": 0.01}, "lowest_empty_state_shares": {"O": 0.08, "Si": 0.0, "Hf": 0.05, "La": 0.87, "Sc": 0.0}, "threshold_shift_V": -0.184, "largest_force_left_eV_per_angstrom": 0.553, "dopants": {"La": {"effective_coordination_number": 5.3, "oxygen_bond_angstrom": 2.426, "share_of_its_oxygens_on_Si": 0.57, "share_of_its_oxygens_on_Hf": 0.57}, "Sc": {"effective_coordination_number": 5.16, "oxygen_bond_angstrom": 2.085, "share_of_its_oxygens_on_Si": 0.6, "share_of_its_oxygens_on_Hf": 0.5}}, "Si_O_Si_bridges": 39, "oxygens_on_one_Si": 18, "O_O_bonds": 0}, "structure_from_the_learned_potentials": {"cell_angstrom": [10.5, 10.5, 29.0], "elements": "O O O O O Si Si O Si Si Si Si O O O O O O Si O O O Si O Si Si O Si Si O O O O O O Si O O O O Si O O O O Si Si Si O O O Si Si Si O O O O O O O Si O O O Si O O Si Si O O Hf Hf O Hf Hf O Hf O O O O O Hf O O O O Hf O O Hf Hf Hf Hf Hf O Hf O O Hf Hf O O O O O O O O Hf O O Hf O Hf O O O O O Hf O O Hf O O O O O Hf O O O O Hf O Hf O O O Hf O O O O O La Sc O O La O O O O La Sc Sc O O Sc La", "tags": "11100010101011010011110001001100010111001110101101010011110111000111000021212112221112111112212111112221211122222222222121111112212221112112122211111111111111111111", "positions_angstrom": [[7.771, 0.554, 10.199], [1.437, 7.623, 9.926], [0.406, 10.293, 12.146], [3.056, 2.138, 5.238], [9.836, 2.84, 7.531], [6.588, 8.017, 8.487], [9.721, 9.314, 11.789], [6.633, 6.939, 7.283], [2.826, 8.223, 9.32], [5.746, 5.693, 6.795], [7.698, 2.928, 13.124], [9.728, 3.36, 5.976], [9.564, 9.227, 10.193], [2.627, 6.49, 14.043], [7.892, 8.933, 8.333], [5.698, 10.416, 16.27], [4.562, 0.267, 6.405], [6.863, 2.815, 7.471], [6.269, 6.725, 11.422], [9.87, 6.025, 10.654], [9.292, 2.676, 13.133], [6.488, 7.357, 9.95], [1.737, 2.535, 6.072], [1.404, 1.349, 7.148], [3.181, 6.99, 6.651], [0.868, 6.068, 10.006], [0.522, 5.616, 8.48], [4.098, 9.515, 7.272], [0.037, 8.572, 16.414], [4.58, 8.108, 15.468], [2.936, 9.624, 8.423], [5.341, 8.984, 8.161], [10.031, 4.957, 6.101], [4.237, 3.249, 12.177], [1.696, 6.51, 6.25], [5.488, 3.754, 11.291], [3.777, 8.458, 10.598], [4.518, 4.682, 14.425], [3.284, 7.019, 8.285], [5.412, 4.876, 8.157], [4.354, 9.486, 16.223], [0.477, 1.775, 9.648], [5.285, 5.406, 11.305], [1.871, 3.975, 6.84], [7.021, 1.382, 12.939], [6.883, 3.196, 5.876], [9.341, 6.396, 12.143], [5.799, 4.073, 15.331], [3.531, 8.483, 6.149], [9.96, 5.462, 13.244], [0.426, 2.668, 5.116], [4.561, 9.048, 11.886], [5.512, 3.273, 8.271], [0.095, 1.511, 8.103], [7.035, 3.608, 11.812], [3.568, 9.71, 12.934], [1.818, 5.111, 10.948], [7.704, 6.425, 12.086], [6.562, 4.777, 5.746], [5.691, 10.163, 11.475], [8.241, 9.783, 12.45], [8.662, 10.076, 9.161], [9.449, 0.382, 8.005], [4.343, 6.039, 6.071], [8.344, 2.953, 5.268], [7.155, 0.267, 11.692], [5.483, 2.991, 9.854], [5.458, 7.76, 12.387], [0.892, 5.282, 6.941], [4.426, 1.811, 6.029], [4.299, 2.592, 7.452], [5.72, 2.302, 5.181], [7.424, 1.719, 23.454], [0.697, 8.123, 19.704], [2.171, 0.576, 23.874], [0.217, 2.767, 19.783], [3.923, 1.726, 23.454], [5.508, 9.468, 20.165], [7.207, 8.088, 19.766], [2.168, 5.829, 23.882], [0.42, 2.979, 21.875], [9.171, 8.269, 23.823], [7.205, 9.477, 18.395], [0.574, 3.917, 18.232], [3.872, 6.271, 15.729], [5.675, 0.576, 23.877], [5.725, 1.684, 19.972], [5.526, 6.918, 20.004], [2.361, 6.798, 19.913], [5.646, 0.319, 18.495], [4.068, 6.738, 17.877], [0.418, 5.505, 22.067], [3.918, 6.979, 23.451], [0.19, 2.464, 15.062], [9.171, 9.637, 22.345], [4.036, 2.893, 19.772], [7.432, 2.833, 19.712], [5.821, 5.381, 16.328], [9.015, 0.163, 18.542], [9.16, 4.069, 20.178], [9.168, 5.827, 23.884], [0.42, 1.722, 23.454], [5.672, 9.64, 22.349], [2.262, 9.371, 20.173], [5.67, 5.832, 23.881], [9.022, 1.53, 20.075], [5.701, 4.195, 20.234], [3.644, 1.351, 18.535], [7.423, 0.254, 22.056], [5.67, 3.018, 23.829], [9.172, 3.014, 23.837], [2.17, 9.643, 22.345], [2.167, 8.27, 23.817], [0.42, 8.231, 21.864], [7.421, 6.976, 23.454], [0.42, 0.258, 22.059], [9.17, 4.386, 22.362], [7.43, 2.977, 21.875], [5.667, 8.272, 23.823], [0.552, 9.325, 15.094], [3.921, 8.231, 21.865], [7.445, 1.372, 18.093], [2.072, 5.295, 18.499], [3.103, 10.359, 15.67], [1.002, 8.918, 17.737], [5.725, 5.465, 18.509], [0.431, 1.046, 18.565], [7.425, 8.226, 21.867], [3.92, 5.504, 22.068], [10.238, 7.03, 16.045], [3.924, 0.257, 22.061], [5.671, 4.392, 22.359], [2.172, 3.017, 23.829], [2.139, 5.59, 16.492], [7.204, 4.05, 18.157], [9.261, 9.11, 19.994], [0.419, 6.978, 23.451], [9.165, 9.372, 16.837], [3.894, 8.087, 19.589], [9.169, 0.571, 23.875], [7.5, 6.662, 18.469], [7.423, 5.503, 22.068], [2.168, 4.39, 22.358], [3.922, 2.979, 21.872], [0.208, 6.453, 18.809], [1.786, 3.912, 13.701], [5.287, 2.69, 15.923], [9.928, 7.886, 12.485], [3.52, 2.16, 14.57], [1.708, 9.941, 13.661], [2.145, 3.784, 20.205], [9.188, 1.402, 15.727], [7.813, 10.398, 15.199], [10.19, 4.24, 15.644], [1.746, 2.032, 16.236], [7.136, 3.731, 14.429], [1.446, 1.424, 13.657], [9.182, 5.254, 17.516], [2.105, 0.507, 17.517], [3.067, 5.044, 12.702], [4.078, 9.382, 17.872], [3.932, 4.266, 18.357], [0.769, 5.686, 14.762], [0.684, 2.626, 11.674]]}, "structure_after_r2SCAN": {"cell_angstrom": [10.5, 10.5, 29.0], "elements": "O O O O O Si Si O Si Si Si Si O O O O O O Si O O O Si O Si Si O Si Si O O O O O O Si O O O O Si O O O O Si Si Si O O O Si Si Si O O O O O O O Si O O O Si O O Si Si O O Hf Hf O Hf Hf O Hf O O O O O Hf O O O O Hf O O Hf Hf Hf Hf Hf O Hf O O Hf Hf O O O O O O O O Hf O O Hf O Hf O O O O O Hf O O Hf O O O O O Hf O O O O Hf O Hf O O O Hf O O O O O La Sc O O La O O O O La Sc Sc O O Sc La", "tags": "11100010101011010011110001001100010111001110101101010011110111000111000021212112221112111112212111112221211122222222222121111112212221112112122211111111111111111111", "positions_angstrom": [[7.866, 0.572, 10.187], [1.404, 7.689, 9.876], [0.69, 9.836, 11.98], [3.056, 2.138, 5.238], [9.836, 2.84, 7.531], [6.588, 8.017, 8.487], [9.814, 9.134, 11.764], [6.633, 6.939, 7.283], [2.824, 8.232, 9.308], [5.746, 5.693, 6.795], [7.702, 2.757, 13.064], [9.728, 3.36, 5.976], [9.527, 9.121, 10.185], [2.696, 6.498, 13.79], [7.892, 8.933, 8.333], [5.711, 10.461, 15.884], [4.562, 0.267, 6.405], [6.863, 2.815, 7.471], [6.261, 6.615, 11.362], [9.824, 6.094, 10.524], [9.255, 2.374, 13.175], [6.506, 7.313, 9.934], [1.737, 2.535, 6.072], [1.404, 1.349, 7.148], [3.181, 6.99, 6.651], [0.853, 6.145, 9.956], [0.522, 5.616, 8.48], [4.098, 9.515, 7.272], [0.126, 8.401, 16.061], [4.702, 8.107, 15.166], [2.936, 9.624, 8.423], [5.341, 8.984, 8.161], [10.031, 4.957, 6.101], [4.356, 3.128, 12.124], [1.696, 6.51, 6.25], [5.584, 3.626, 11.237], [3.789, 8.401, 10.578], [4.677, 4.784, 14.123], [3.284, 7.019, 8.285], [5.412, 4.876, 8.157], [4.404, 9.489, 15.886], [0.47, 1.811, 9.649], [5.321, 5.272, 11.18], [1.871, 3.975, 6.84], [6.928, 1.268, 12.877], [6.883, 3.196, 5.876], [9.291, 6.24, 12.042], [5.831, 4.091, 15.112], [3.531, 8.483, 6.149], [10.023, 5.136, 12.914], [0.426, 2.668, 5.116], [4.642, 8.968, 11.826], [5.512, 3.273, 8.271], [0.095, 1.511, 8.103], [7.14, 3.479, 11.724], [3.772, 9.859, 12.824], [1.826, 5.194, 10.858], [7.657, 6.233, 12.058], [6.562, 4.777, 5.746], [5.92, 9.881, 11.349], [8.432, 9.838, 12.451], [8.698, 10.047, 9.158], [9.449, 0.382, 8.005], [4.343, 6.039, 6.071], [8.344, 2.953, 5.268], [7.262, 0.192, 11.649], [5.518, 2.88, 9.811], [5.395, 7.584, 12.346], [0.892, 5.282, 6.941], [4.426, 1.811, 6.029], [4.299, 2.592, 7.452], [5.72, 2.302, 5.181], [7.491, 1.633, 23.078], [0.746, 8.074, 19.319], [2.238, 0.49, 23.498], [0.274, 2.676, 19.429], [3.991, 1.64, 23.078], [5.6, 9.435, 19.792], [7.323, 8.119, 19.35], [2.235, 5.743, 23.506], [0.488, 2.893, 21.499], [9.238, 8.183, 23.447], [7.243, 9.488, 17.932], [0.599, 3.842, 17.889], [3.969, 6.28, 15.456], [5.743, 0.489, 23.501], [5.761, 1.659, 19.68], [5.635, 6.907, 19.672], [2.42, 6.748, 19.537], [5.674, 0.332, 18.182], [4.179, 6.762, 17.542], [0.486, 5.418, 21.691], [3.986, 6.893, 23.075], [0.122, 2.118, 15.007], [9.239, 9.551, 21.969], [4.097, 2.872, 19.409], [7.478, 2.795, 19.351], [5.913, 5.419, 16.062], [9.059, 0.205, 18.033], [9.222, 4.0, 19.826], [9.236, 5.741, 23.508], [0.488, 1.636, 23.078], [5.74, 9.554, 21.972], [2.324, 9.32, 19.778], [5.738, 5.745, 23.505], [9.06, 1.47, 19.638], [5.775, 4.156, 19.878], [3.714, 1.331, 18.209], [7.491, 0.168, 21.68], [5.738, 2.931, 23.452], [9.239, 2.928, 23.461], [2.238, 9.557, 21.969], [2.235, 8.184, 23.441], [0.487, 8.144, 21.488], [7.489, 6.89, 23.078], [0.487, 0.171, 21.683], [9.238, 4.3, 21.986], [7.498, 2.891, 21.499], [5.734, 8.185, 23.447], [0.452, 9.332, 14.788], [3.989, 8.145, 21.489], [7.398, 1.397, 17.78], [2.094, 5.212, 18.168], [3.087, 10.275, 15.375], [1.132, 8.801, 17.332], [5.815, 5.468, 18.209], [0.538, 0.919, 18.321], [7.493, 8.14, 21.491], [3.987, 5.417, 21.692], [10.444, 6.86, 15.618], [3.992, 0.171, 21.685], [5.738, 4.305, 21.983], [2.24, 2.931, 23.453], [2.269, 5.443, 16.17], [7.277, 4.044, 17.808], [9.323, 9.05, 19.593], [0.486, 6.892, 23.075], [9.178, 8.931, 16.604], [3.976, 8.028, 19.233], [9.237, 0.484, 23.499], [7.589, 6.653, 18.112], [7.49, 5.417, 21.691], [2.235, 4.304, 21.982], [3.99, 2.893, 21.496], [0.272, 6.405, 18.409], [2.024, 3.921, 13.382], [5.181, 2.78, 15.716], [9.748, 7.719, 12.533], [3.515, 2.17, 14.315], [1.854, 9.922, 13.54], [2.196, 3.731, 19.84], [9.291, 0.966, 15.977], [7.854, 9.964, 15.035], [10.292, 3.984, 15.342], [1.774, 1.89, 16.047], [7.201, 3.645, 14.328], [1.334, 1.406, 13.461], [9.233, 5.201, 17.144], [2.192, 0.342, 17.299], [3.283, 5.124, 12.452], [4.126, 9.379, 17.529], [4.004, 4.289, 18.045], [0.939, 5.433, 14.463], [0.585, 2.945, 11.611]]}, "run_times": ["melt and quench of 2 cells with the learned potential PET-MAD, 64 runs (164 atoms): 2,180 to 5,998 s each on 4 vCPUs (AMD EPYC, Intel Xeon).", "r²SCAN relaxation, 128 runs (164 atoms): 141 to 934 s each on 16 vCPUs (AMD EPYC, Intel Xeon).", "HSE06 single point, 4 runs (164 atoms): 595 to 769 s each on 16 vCPUs (AMD EPYC, Intel Xeon)."]}